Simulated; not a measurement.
{"formula": "Mg5Ga2", "space_group": "C2/c", "property": "relaxed structure and formation energy", "method": {"name": "r²SCAN", "program": "dft", "known_error": "On alloys and other crystals with few anions or none in our tests, it missed measured formation enthalpies by 0.05 eV per atom and volumes by 1.5% on average. Its competing phases and elements may have used any of our builds. Put on one zero, their energies agreed within 0.13 meV per atom in nine of ten, but about one magnetic run in fifty ended in another state."}, "notes": ["A learned potential took the relaxation's first steps, and DFT finished it. No distortion of lower symmetry was looked for, except any that an order of spins or orbitals brings, so the crystal may be unstable against one.", "The hull is built from a list of measured and predicted phases of these elements, in the same method. Most of those were relaxed by a learned potential and then loosely by DFT, which in a few left the potential's cell as it was.", "The states at the Fermi level are averaged over about 0.1 eV.", "A label such as Mg1 counts that element's sites, in the structure's order.", "The formation energy is relative to hcp Mg and α-Ga."], "values": {"formation_energy_eV_per_atom": -0.111, "energy_above_hull_meV_per_atom": 31, "cohesive_energy_eV_per_atom": 2.14, "band_gap_eV": 0.0, "states_at_fermi_level_per_eV_per_atom": 0.28, "unenhanced_sommerfeld_coefficient_mJ_per_K2_per_mol_of_atoms": 0.67, "density_g_per_cm3": 2.95, "volume_Å3_per_atom": 20.97, "magnetic_order": "none", "dimensions_of_bonding": 3, "is_polar": false, "nearest_neighbours_Å": {"Mg–Ga": 2.73}, "neighbours": {"Mg1": "4 Ga (2 at 2.75 and 2 at 2.85 Å) and 8 Mg at 3.09 to 3.28 Å", "Mg2": "4 Ga at 2.75 to 3.09 Å and 9 Mg at 3.10 to 3.61 Å", "Mg3": "3 Ga (1 at 2.73, 1 at 2.75 and 1 at 2.81 Å) and 7 Mg at 3.09 to 3.45 Å", "Ga": "9 Mg at 2.73 to 3.09 Å"}, "shortest_distances_of_other_pairs_Å": {"Ga–Ga": 3.81}, "lowest_mixture_of_other_formulas": [{"formula": "Mg2Ga", "space_group": "P-62c", "share_of_atoms": 0.857, "formation_energy_eV_per_atom": -0.154, "structure_is_from": "the Materials Project"}, {"formula": "Mg", "share_of_atoms": 0.143}], "energy_above_that_mixture_meV_per_atom": 21}, "measured": ["Measured on Mg5Ga2 (Ibam): formation enthalpy -48.53 kJ/mol (derived from measured fusion and liquid mixing enthalpies, fusion and mixing calorimetry).", "Measured on Mg5Ga2 (Ibam): volume 20.68 Å³/atom (diffraction)."], "structure": {"cell": {"a": 14.621, "b": 5.359, "c": 7.628, "beta": 100.75}, "sites": [["Mg", "4e", 0, 0.1427, 0.25], ["Mg", "8f", 0.0919, 0.338, 0.9294], ["Mg", "8f", 0.2149, 0.1171, 0.3193], ["Ga", "8f", 0.1077, 0.1972, 0.584]], "relaxed_in": "r²SCAN", "before_relaxation": {"source": "a calculated one from the Alexandria database", "space_group": "C2/c", "cell": {"a": 14.787, "b": 5.344, "c": 7.725, "beta": 100.82}, "sites": [["Mg", "4e", 0, 0.1531, 0.25], ["Mg", "8f", 0.0945, 0.3343, 0.9303], ["Mg", "8f", 0.2146, 0.1263, 0.3178], ["Ga", "8f", 0.1064, 0.1938, 0.5835]]}}, "notes_on_the_results": {"notes": ["The crystal lies 31 meV per atom above another structure of this formula, a measured one (COD 1522852) in space group Ibam. That structure has a formation energy of −0.142 eV per atom and 20.1 Å³ per atom, and is listed with 14 atoms in its primitive cell. On its own mesh of k-points, that structure's gap is zero in r²SCAN.", "No moments survive from a start with parallel spins.", "Its electrons could fill whole bands, but these overlap the next by at least 1.36 eV."]}, "run_times": {"relaxation_and_ground_state": ["The learned potential PET-MAD, first guess at the structure, which DFT may not use (14 atoms): 11 s on 4 vCPUs (Intel Xeon).", "r²SCAN single point, 2 runs (14 atoms): 13 s (120 k-points, light settings) and 19 s (36 k-points, spin-polarised) on 4 vCPUs (AMD EPYC).", "r²SCAN single point, 2 runs (14 atoms): 9 s (120 k-points, spin-polarised, light settings) and 12 s (360 k-points) on 16 vCPUs (AMD EPYC).", "r²SCAN relaxation (14 atoms, 162 k-points, 5 steps): 10 s on 16 vCPUs (AMD EPYC).", "r²SCAN single point with band energies (14 atoms, 160 k-points, bands at 216 k-points): 16 s on 16 vCPUs (AMD EPYC).", "Together these used 15 vCPU-minutes."]}}